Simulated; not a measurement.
{"formula": "AgAlSe2", "space_group": "P-4m2", "property": "piezoelectric response", "method": {"name": "r²SCAN+rVV10, from the Berry phases and stresses of strained cells, the Born charges and the vibrations at Γ, at 0 K, with the response to a field in r²SCAN", "program": "dft", "known_error": "In our tests of r²SCAN on three crystals like wurtzite, d₃₃ was 2 to 20% from the measured one, and a soft crystal's coefficients, or those whose electrons' and atoms' parts largely cancel, can be much further off."}, "notes": ["The coefficients are the independent ones of one domain, in Voigt's notation, with x along a and y in the plane of a and b. e is for a held strain, and d for a free crystal. Both change sign in the inverted crystal.", "The remaining notes are on the crystal's structure and ground state.", "r²SCAN+rVV10 puts Cu's and Ag's filled d levels too high, so such a compound's gap is typically 0.6 to 1.1 eV too narrow, and can close."], "caution": "Some of these results are doubtful; see the notes after them.", "structure": {"cell": {"a": 3.921, "c": 6.309}, "sites": [["Ag", "1a", 0, 0, 0], ["Al", "1c", 0.5, 0.5, 0.5], ["Se", "2g", 0, 0.5, 0.2788]], "relaxed_in": "r²SCAN+rVV10", "starting_structure": "a calculated one from the Alexandria database"}, "values": {"largest_longitudinal_e_C_per_m2": 0.16, "largest_longitudinal_d_pC_per_N": 4.0, "largest_shear_d_pC_per_N": 8.3, "size_of_hydrostatic_d_pC_per_N": 0.0, "largest_longitudinal_g_mV_m_per_N": 54.0, "largest_thickness_coupling_k2_percent": 0.4, "largest_shear_thickness_coupling_k2_percent": 1.5, "largest_clamped_film_e31f_C_per_m2": 0.19, "largest_harvesting_figure_GPa": 0.46, "e_C_per_m2": {"e15": -0.14, "e31": -0.14}, "d_pC_per_N": {"d15": -8.3, "d31": -2.2}, "elastic_constants_GPa": {"C11": 99.2, "C12": 32.1, "C13": 54.0, "C33": 88.6, "C44": 17.1, "C66": 8.1}}, "ground_state": {"method": "r²SCAN+rVV10", "program": "dft", "energy_above_hull_meV_per_atom": 36, "magnetic_order": "none"}, "notes_on_the_results": {"notes": ["The longitudinal e is largest in size along (x, y, z) = (0.82, 0.00, 0.58), at −0.16 C/m². Of that, +0.67 comes from the electrons with the atoms held, and −0.83 from the atoms' shifts.", "A plate's most nearly longitudinal thickness vibration has a coupling k² of up to 0.4%, with the plate's normal along (x, y, z) = (0.80, 0.00, 0.60). Along it, the static permittivity with the cell held is 8.3, and the stiffness against stretching is 93 GPa. A shear thickness vibration's k² is up to 1.5%, with the normal along a. Its motion is along (x, y, z) = (0.00, 0.00, 1.00), with an e of 0.14 C/m² in size and a stiffness at zero field of 17.1 GPa. The static permittivity along that normal is 8.4.", "In a film that its substrate holds in the plane, the transverse coefficient e₃₁,f, which is the charge on its faces for a stretch in the plane, is up to 0.19 C/m² in size, with the film's normal along (x, y, z) = (0.86, 0.00, 0.51). With that normal, e₃₁,f is +0.19 C/m² for a stretch along (x, y, z) = (−0.51, 0.00, 0.86), against +0.16 for one across that. Of the +0.19, −0.82 comes from the electrons with the atoms held, and +1.01 from the atoms' shifts, to which the vibration at 321 cm⁻¹ (74% Al and 26% Se, by kinetic energy) gives +0.65. The harvesting figure e₃₁,f²/ε is up to 0.46 GPa, with the normal along (x, y, z) = (0.86, 0.00, 0.52), where the film's relative permittivity is 8.3.", "In size, the largest longitudinal d is 4.0 pC/N, along (x, y, z) = (0.82, 0.00, 0.58). The largest voltage coefficient g of a plate with electrodes on its faces, which is d over the free crystal's permittivity, both along its normal, is 54.0 mV m/N, along (x, y, z) = (0.81, 0.00, 0.58). The largest shear coefficient of any cut is 8.3 pC/N in size, with the field along a, and the shear in a plane that contains the field. The crystal isn't polar, so an equal pressure on all sides gives no polarisation.", "The electrons' and the atoms' parts largely cancel, so e and the figures that follow from it are rough.", "The remaining notes are on the crystal's structure and ground state.", "The crystal lies 36 meV per atom above another structure of this formula, a measured one (COD 1509160) in space group I-42d."]}, "run_times": {"this_property": ["r²SCAN+rVV10 finite-difference Γ-point phonons with their ground state (4 atoms, 216 k-points): 18 s on 16 vCPUs (AMD EPYC).", "r²SCAN DFPT permittivity and Born charges with their ground state (4 atoms, 216 k-points, further k-points of its own for the field's response): 30 s on 4 vCPUs (AMD EPYC).", "r²SCAN+rVV10 single point with Berry-phase polarisation, 5 runs (4 atoms, 486 k-points): 13 to 18 s each on 4 vCPUs (AMD EPYC), summing to 83 s.", "Together these used 12 vCPU-minutes."]}}